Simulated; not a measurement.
{"formula": "KMgHBr2", "space_group": "P4/mmm", "property": "refractive index and optical absorption", "method": {"name": "r²SCAN by independent particles, moved to HSE06's gap, without excitons, local fields, phonons or spin–orbit coupling", "program": "dft", "known_error": "In our tests on 54 crystals with direct gaps over 1.2 eV, it missed the refractive index measured below the gap by 3% on average, while Abbe numbers were about a quarter too high, and absorption near the edge was often only half the measured."}, "notes": ["The onsets share the error of HSE06's gap. In our tests on 150 semiconductors to which it gave 1 to 4 eV, HSE06 missed the measured gap by 0.3 eV on average, and was up to about 1 eV too narrow in ionic ones.", "The remaining notes are on the crystal's structure and ground state.", "The gap in r²SCAN is typically 20 to 30% too narrow, by our tests."], "values": {"refractive_index_at_long_wavelengths": 1.79, "electronic_permittivity": 3.19, "refractive_index_at_589_nm": 1.82, "refractive_index_at_589_nm_by_polarisation": {"across c": 1.84, "along c": 1.79}, "birefringence_at_long_wavelengths": 0.055, "birefringence_at_589_nm": 0.055, "abbe_number": 31, "onset_of_direct_absorption_at_1_per_μm_eV": 4.21, "onset_above_band_gap_eV": 0.33, "onset_of_direct_absorption_at_10_per_μm_eV": 5.83, "direct_absorption_at_589_nm_per_μm": 0, "efficiency_of_an_ideal_solar_cell_0.5_μm_thick_by_direct_absorption_percent": 0.0}, "structure": {"cell": {"a": 5.502, "c": 3.844}, "sites": [["K", "1a", 0, 0, 0], ["Mg", "1d", 0.5, 0.5, 0.5], ["H", "1c", 0.5, 0.5, 0], ["Br", "2e", 0, 0.5, 0.5]], "relaxed_in": "r²SCAN", "starting_structure": "a calculated one from the Alexandria database"}, "ground_state": {"method": "r²SCAN", "program": "dft", "energy_above_hull_meV_per_atom": 61, "magnetic_order": "none"}, "notes_on_the_results": {"notes": ["Every transition is moved up by 0.39 eV, which makes the least direct gap 4.10 eV, as in HSE06. The band gap in HSE06 is 3.87 eV, and without phonons nothing is absorbed between the two.", "The transition across r²SCAN's least direct gap, at Z, is allowed: its Kane energy 2|p|²/m is 2.49 eV, as a mean over polarisations (0.00 across c and 7.5 along c).", "Some polarisation reaches 1 per μm at 4.12 eV, and at 5.16 eV all of them do, a spread of 1.04 eV. By axis, it is first reached at 5.16 eV across c and 4.12 eV along c.", "Up to 11 eV, the mean ε₂, smoothed by 0.1 eV, has peaks of 4.2 at 7.3 eV and 5.6 at 9.3 eV."]}, "run_times": {"this_property": ["HSE06 single point with band energies (5 atoms, 54 k-points, bands at 4 k-points): 6 s on 16 vCPUs (Intel Xeon).", "r²SCAN single point with independent-particle optics (5 atoms, 144 k-points, 36-point k-mesh for the optics, 40 bands, k·p interpolation between the k-points): 29 s on 4 vCPUs (Intel Xeon).", "r²SCAN single point with independent-particle optics (5 atoms, 144 k-points, 1 k-point for the optics, 12 empty bands): 7 s on 4 vCPUs (Intel Xeon).", "Together these used 4.0 vCPU-minutes."]}}